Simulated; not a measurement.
{"fragment": "RhH(PF3)3", "formula": "RhP3HF9", "face": "Rh(111)", "about": "Part of a network of reactions for the thermal atomic layer deposition of Rh on itself. The slab was cut from the crystal at rev-vdW-DF2's lattice (a = 3.811 Å), and is 6.6 Å thick, with its lowest 50% of atoms held. In rev-vdW-DF2's tests of this slab with Cl, CO and an adatom, a finer k-mesh than the energies' moved an energy of adsorption by up to 0.01 eV (0.6%), a wider cell (where the site was the same) by 0.04 eV (2.1%), and more held layers by 0.06 eV (3.0%), where the percentages are of those energies' mean size. The clean slab has no moment in rev-vdW-DF2, but r²SCAN+rVV10 has a magnetic state that is 3 meV an atom lower, which isn't used.", "method": "Plane-wave PAW DFT. rev-vdW-DF2 made the structures and vibrations, from starts that learned potentials proposed, and r²SCAN+rVV10, optB88-vdW and RPBE are single points on those structures. optB88-vdW is close kin to rev-vdW-DF2, so their agreement shows little, and RPBE has no dispersion, so it binds large fragments too weakly. A star marks what is adsorbed. Each fragment is alone in its cell on a clean face, where a film that grows is crowded and rough. Energies are electronic, with no zero-point energy unless they say so. The slab is Rh100, with its lowest 50 atoms held, in a cell of 1.57 nm² by 25 Å, with a dipole correction. Its k-mesh is 2×2 shifted for structures and 3×3 for energies, which are extrapolated from a Gaussian smearing of 0.2 eV. Each energy had a search for lower electronic states. rev-vdW-DF2's also tested for a magnet, and the other methods have spin only where it found one. Free molecules and solids were relaxed in rev-vdW-DF2 too, in cells and meshes of their own, and each method has one cutoff for them and the slab. Atoms count as bonded within 1.22 times the sum of their covalent radii plus 0.1 Å, and hollows of different stacking aren't told apart. Wavenumbers are with the slab held still, so by the reduced mass the stretch of a bond to one of its atoms is too low, by up to about half where that atom is much the lighter.", "search": "The learned potential PET-MAD relaxed 112 starts, which were made by docking it at random sites. It then tried 96 changes to the lowest. Another learned potential relaxed 144 more starts. DFT relaxed 4 of the proposed structures.", "known_errors": ["Against 9 binding energies of H, O and small molecules on Ru, Rh and Ir, derived from measurements, the mean absolute error was 0.33 eV (29% of the mean size) in rev-vdW-DF2, 0.49 (43%) in r²SCAN+rVV10, 0.33 (29%) in optB88-vdW and 0.29 (25%) in RPBE. In rev-vdW-DF2, all of them were too strong. RPBE's error is mostly that of NH₃ and two alkanes, which it binds too weakly or not at all. In rev-vdW-DF2, 7 differences between them of over 0.2 eV (0.61 on average) were 25% off, and 100% had the right sign. So rev-vdW-DF2 missed our pass mark (0.2 eV and 25%, with differences under 50% off and 85% right in sign). Trends between faces are barely tested. No measured case had a halogen, a precursor or a large ligand, or was on Mo or a compound.", "In all 26 whole reactions that were checked against tabulated enthalpies (of metal halides, carbonyls and RuO₄), all four methods put the way from the gaseous precursor to the film too far uphill, by a mean 1.6 to 1.9 eV a molecule (47% to 57% of the mean size). Their spread doesn't show this error, and how it's shared among the steps is unknown.", "A random 75 early fragments were searched again, about three times as hard and from another seed. In rev-vdW-DF2 that found a state over 0.1 eV lower (3% of a mean formation energy) in 6 of them, by at most 0.8 eV. The larger ones among them had had about 50 to 65 starts on PET-MAD, where later ones have 112."], "first_starts_that_became_something_else_on_PET-MAD": {"Rh(PF2)(PF3)2* + F* + H*": 13, "RhH(PF3)2* + PF3*": 12, "RhH(PF2)(PF3)* + PF3* + F*": 6, "RhH(PF2)2(PF3)* + 2 F*": 5, "others": 31}, "formation_energy_eV": {"reaction": "Rh(solid) + 9 HF(g) + 3 PH3(g) → RhH(PF3)3* + 8.5 H2(g)", "rev-vdW-DF2": -7.95, "r²SCAN+rVV10": -9.18, "optB88-vdW": -8.41, "RPBE": -4.96, "range": "4.22 eV, 55% of their mean size (1.23 eV without RPBE)", "signs": "agree"}, "in_rev-vdW-DF2": {"bonded": "Rh to 3 Rh; P to 1 Rh; H to 2 Rh", "bonds_to_the_slab_Å": {"Rh1–Rh(s)": [2.62, 2.63, 2.82], "P3–Rh(s)": [2.42], "H14–Rh(s)": [1.79, 1.86]}, "own_bonds_Å": {"Rh1–P3": 2.31, "F2–P3": 1.63, "P3–F4": 1.6, "P3–F5": 1.61, "Rh1–P7": 2.21, "F6–P7": 1.57, "P7–F8": 1.58, "P7–F9": 1.58, "Rh1–P11": 2.22, "F10–P11": 1.57, "P11–F12": 1.58, "P11–F13": 1.58, "Rh1–H14": 1.99}, "bader_charge_e": -0.2, "bader_charges_e": {"Rh1": -0.09, "F2": -0.79, "P3": 2.28, "F4": -0.8, "F5": -0.8, "F6": -0.78, "P7": 2.44, "F8": -0.8, "F9": -0.8, "F10": -0.78, "P11": 2.46, "F12": -0.8, "F13": -0.79}, "work_function_eV": {"clean": 5.42, "with_it": 5.63}, "d_band_centre_of_the_bonded_atoms_when_clean_eV": -1.77, "largest_move_of_a_slab_atom_Å": 0.21, "wavenumbers_cm-1": "21 23 30 31 37 39 57 62 63 76 104 125 171 173 175 185 195 204 240 259 288 304 336 349 351 357 366 404 477 483 496 685 726 764 796 818 822 825 827 835 864 1087", "poses_and_their_eV_above_it_on_the_structures_mesh": [["Rh to 3 Rh; P to 1 Rh; H to 2 Rh", 0.0], ["Rh to 3 Rh; H to 3 Rh", 0.1]], "structure_Å": "Rh1 0.00 0.00 2.19; F2 -0.09 2.11 4.23; P3 -0.13 2.27 2.61; F4 -1.47 3.14 2.71; F5 1.01 3.39 2.71; F6 -1.59 -0.66 4.96; P7 -1.74 -0.64 3.39; F8 -3.10 0.15 3.31; F9 -2.30 -2.11 3.22; F10 1.42 -0.44 5.14; P11 1.68 -0.36 3.59; F12 2.49 -1.71 3.44; F13 2.90 0.64 3.62; H14 0.75 -1.56 1.22; Rh(s) -1.42 -0.33 0.01; Rh(s) 1.41 -0.32 0.00; Rh(s) -0.01 2.01 0.21; Rh(s) -0.02 -2.68 0.06"}, "run_times": ["a search for a fragment's poses with the learned potential PET-MAD (114 atoms): 1,736 s on 16 vCPUs (AMD EPYC).", "relaxations with a learned potential, and not DFT (114 atoms): 28 s on one shared H100.", "rev-vdW-DF2 relaxation of a slab, 5 runs (100 to 114 atoms): 59 to 829 s each on 16 vCPUs (AMD EPYC).", "rev-vdW-DF2 single point on a slab, with a search for lower electronic states, 3 runs (100 to 114 atoms): 37 to 1,542 s each on 16 vCPUs (AMD EPYC).", "r²SCAN+rVV10 single point on a slab, with a search for lower electronic states, 2 runs (100 to 114 atoms): 352 to 459 s each on 16 vCPUs (AMD EPYC).", "optB88-vdW single point on a slab, with a search for lower electronic states, 2 runs (100 to 114 atoms): 75 to 164 s each on 16 vCPUs (AMD EPYC).", "RPBE single point on a slab, with a search for lower electronic states, 2 runs (100 to 114 atoms): 57 to 125 s each on 16 vCPUs (AMD EPYC).", "rev-vdW-DF2 force constants of an adsorbate by finite differences in the DFT code, 3 runs (114 atoms): 1,038 to 1,463 s each on 16 vCPUs (AMD EPYC)."]}